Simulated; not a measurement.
{"formula": "Fe3B", "space_group": "Pnma", "property": "plasma frequency and Fermi velocity", "method": {"name": "r²SCAN", "program": "The DFT code and BoltzTraP2 26.3.1", "known_error": "In our tests on 28 metals, its plasma frequencies missed the measured ones by 13% in the median and were mostly too high, most of all in the magnets Fe and FeSn, at 1.7 and 2.6 times the measured."}, "notes": ["BoltzTraP2 interpolated the bands from 570 irreducible k-points. The sums over the Fermi surface are at 300 K, without spin–orbit coupling. The plasma frequency is Drude's, unscreened. All electrons are taken to have one mean free path λ, which isn't calculated. Correlations that make electrons heavier are left out.", "These are the figures of the magnetic order that is given, and can change much with that order.", "The remaining notes are on the crystal's structure and ground state.", "A crystal with this formula and space group has been made, but this one began from another, predicted structure, and needn't have the same arrangement of atoms.", "r²SCAN puts the magnetic metals Cr, Fe and Co too low in energy beside many of their compounds, so one that has been made can seem unstable, most of all where that element is among its competing phases.", "r²SCAN can give a metal moments that are too large, or that the real one lacks, and can choose the wrong order."], "structure": {"cell": {"a": 8.183, "b": 2.878, "c": 6.785}, "sites": [["Fe", "4c", 0.0734, 0.25, 0.1344], ["Fe", "4c", 0.1587, 0.25, 0.7328], ["Fe", "4c", 0.3847, 0.25, 0.9518], ["B", "4c", 0.3072, 0.25, 0.4552]], "relaxed_in": "r²SCAN", "starting_structure": "a calculated one from the Open Quantum Materials Database"}, "values": {"plasma_frequency_eV": 4.01, "rms_fermi_velocity_1e5_m_per_s": 3.75, "resistivity_times_mean_free_path_1e-16_ohm_m2": 14.4, "lowest_plasma_frequency_eV": 3.94, "highest_plasma_frequency_eV": 4.12, "resistivity_times_mean_free_path_along_best_axis_1e-16_ohm_m2": 13.6, "resistivity_times_mean_free_path_along_worst_axis_1e-16_ohm_m2": 15.7, "spin_polarisation_of_current_percent": 69}, "ground_state": {"method": "r²SCAN", "program": "dft", "energy_above_hull_meV_per_atom": 80, "magnetic_order": "ferromagnetic"}, "notes_on_the_results": {"notes": ["The plasma frequency is 4.12 eV along a, 3.98 along b and 3.94 along c, with a root mean square of 4.01.", "The resistivity times λ is 13.6 × 10⁻¹⁶ Ω m² along a, 14.1 along b and 15.7 along c, with a harmonic mean of 14.4.", "The mean plasma frequency is 3.69 eV for the majority spin and 1.58 eV for the minority spin, which add in squares. In these sums the two spins have 0.15 and 0.29 states per eV and atom, with root-mean-square velocities of 5.91 and 1.81 × 10⁵ m/s. With one relaxation time, the current's spin polarisation is 69%, in favour of the majority spin.", "The remaining notes are on the crystal's structure and ground state.", "Another structure of this formula, one from the Materials Project in space group Pnma too but with its atoms arranged differently, lies 58 meV per atom below the crystal."]}, "run_times": {"this_property": ["r²SCAN single point with band energies, 8 runs (16 atoms, 540 k-points, spin-polarised): from 19 s (bands at 285 k-points) to 72 s (bands at 224 k-points) on 16 vCPUs, summing to 6.4 min.", "BoltzTraP2, band interpolation and Boltzmann transport, 3 runs (16 atoms, 20 bands): from 12 s (90 irreducible k-points) to 14 s (570 irreducible k-points) on 4 vCPUs, summing to 38 s.", "Together these used 1.8 vCPU-hours."]}}